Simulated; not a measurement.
{"formula": "BaGa4Se7", "space_group": "Pc", "property": "relaxed structure and ground state", "method": {"name": "revPBE", "program": "dft", "in_general": "The crystal is relaxed with density functional theory in a plane-wave PAW code, using revPBE, a GGA functional, with spin. DFT starts from a learned potential's guess (PET-MAD or PET-OMat) where that lies near the starting structure, and from the starting structure too where the guess goes far. A few collinear magnetic orders are tried wherever a moment survives, and the relaxation keeps the starting symmetry unless such an order lowers it. All this is at 0 K, for perfectly ordered crystals, without zero-point energy, spin–orbit coupling, a Hubbard U or long-range dispersion forces."}, "structure": {"cell": {"a": 7.849, "b": 6.779, "c": 15.329, "beta": 120.74}, "sites": [["Ba", "2a", 0, 0.1346, 0], ["Ga", "2a", 0.0744, 0.3674, 0.3219], ["Ga", "2a", 0.3325, 0.1139, 0.8285], ["Ga", "2a", 0.549, 0.3591, 0.3029], ["Ga", "2a", 0.5663, 0.4624, 0.0431], ["Se", "2a", 0.2359, 0.4354, 0.5017], ["Se", "2a", 0.236, 0.4515, 0.7419], ["Se", "2a", 0.4512, 0.0365, 0.2247], ["Se", "2a", 0.5772, 0.1144, 0.0088], ["Se", "2a", 0.7396, 0.4683, 0.7337], ["Se", "2a", 0.7728, 0.377, 0.4848], ["Se", "2a", 1.0095, -0.0184, 0.7852]], "relaxed_in": "revPBE", "starting_structure": "a measured one from the Crystallography Open Database", "before_relaxation": {"space_group": "Pc", "cell": {"a": 7.625, "b": 6.511, "c": 14.702, "beta": 121.24}, "sites": [["Ba", "2a", 0, 0.1465, 0], ["Ga", "2a", 0.0712, 0.3417, 0.3184], ["Ga", "2a", 0.3265, 0.1368, 0.8212], ["Ga", "2a", 0.5567, 0.3341, 0.3055], ["Ga", "2a", 0.5639, 0.4928, 0.0464], ["Se", "2a", 0.2354, 0.3901, 0.5042], ["Se", "2a", 0.2345, 0.4822, 0.7367], ["Se", "2a", 0.4666, 0.008, 0.2231], ["Se", "2a", 0.558, 0.1367, 0.0075], ["Se", "2a", 0.747, 0.4693, 0.7423], ["Se", "2a", 0.7815, 0.3494, 0.4932], ["Se", "2a", 0.9936, 0.0052, 0.7657]]}}, "values": {"volume_Å3_per_atom": 29.21, "density_g_per_cm3": 4.59, "formation_energy_eV_per_atom": -0.851, "band_gap_eV": 1.51, "least_direct_gap_eV": 1.51, "magnetic_order": "none"}, "measured": ["Measured at 93 K: a = 7.625 Å, b = 6.511 Å, c = 14.702 Å and β = 121.24° (Yao et al., Inorganic Chemistry, 2010; COD 4316718). The relaxed volume is 12.3% larger. In the measured cell, the relaxed fractional coordinates put every atom within 0.30 Å of its measured place."], "notes_on_the_results": {"notes": ["Relaxed BaGa₄Se₇: space group Pc, 24 atoms in the primitive cell, 29.21 Å³ per atom, 4.59 g/cm³", "Neighbours: Ba has 12 Se at 3.39 to 4.47 Å [distorted BaSe₁₂ anticuboctahedron; 1 more Se at 5.09 Å]. Ga1, Ga2, Ga3 and Ga4 have 4 Se at 2.42 to 2.56 Å [GaSe₄ tetrahedron, angles 97 to 126°]. Se1, Se3, Se4 and Se7 have 2 Ga at 2.42 to 2.44 Å (99 to 103° apart) and 1 Ba at 3.39 to 3.52 Å. Se2 and Se5 have 3 Ga at 2.49 to 2.56 Å and 1 Ba at 4.18 to 4.25 Å. Se6 has 2 Ga at 2.42 and 2.47 Å (102° apart) and 2 Ba at 3.71 and 3.85 Å. The shortest Ga–Ga distance is 3.69 Å.", "Formation energy: −0.851 eV per atom, from bcc Ba (space group Im-3m), α-Ga (space group Cmce) and trigonal Se (space group P3_121).", "Magnetism: no moments survive from a start with parallel spins.", "Band gap (revPBE): 1.51 eV, direct, at Γ."]}, "run_times": {"this_calculation": ["The learned potential PET-MAD, first guess at the structure, which DFT may not use (24 atoms): 13 s on 4 vCPUs (AMD EPYC).", "revPBE single point (24 atoms, 18 k-points, spin-polarised): 64 s on 4 vCPUs (Intel Xeon).", "revPBE single point (24 atoms, 60 k-points): 29 s on 16 vCPUs (AMD EPYC).", "revPBE relaxation (24 atoms, 18 k-points, 8 steps): 82 s on 16 vCPUs (Intel Xeon).", "revPBE single point with band energies (24 atoms, 18 k-points, bands at 42 k-points): 25 s on 16 vCPUs (AMD EPYC).", "revPBE single point with band energies (24 atoms, 18 k-points, bands at 5 k-points): 48 s on 4 vCPUs (Intel Xeon).", "Together these used 45 vCPU-minutes."]}}